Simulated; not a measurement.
{"formula": "YZrCu", "space_group": "Cmcm", "property": "orbital make-up of the electronic states", "method": {"name": "r²SCAN, with Löwdin's projections of the states", "program": "our DFT code", "known_error": "In our tests on 61 crystals, our DFT code and VASP agreed within 0.05 eV on a centre and 1 point on a share nine times in ten, but another choice of orbitals often changes a share by 10 to 60% of itself, and typically moves a centre by 0.1 eV, or by 0.3 for an early metal's d and 0.7 for a metal's p."}, "notes": ["Our DFT code projects the states on free atoms' orbitals, made orthogonal by Löwdin's method, and our own script averages over energy, so counts and shares are approximate.", "A shell's centre is the mean energy of the middle 80% of its filled states, over all its element's atoms, and its marks are the means around their 10% and 90% points. Its count includes its share of the bonds, so a formally empty shell has one too.", "Energies are from the Fermi level, and states are counted down to −12 eV, or −17 for Y 4d and Zr 4d. A shell may have gaps between its marks, so its centre is a mean and needn't be a level. Weight in a distant band can pull a mark far out, and the centre too.", "Densities of states are of both spins, and are converged to about 5%, except beside narrow peaks and in dips. Those at the Fermi level are averaged over about 0.1 eV, so beside a steep edge they take in its tail.", "The rest of the states lies in shells that aren't named, such as most elements' outer s, or in no orbital, as between the atoms. Most metals' empty p shells aren't projected on, so their neighbours' counts and shares take in part of that weight.", "The d shell of Y is wide enough to take in part of the neighbours' states, so its weight in the filled states and at the Fermi level can be too high."], "structure": {"cell": {"a": 3.418, "b": 15.449, "c": 4.951}, "sites": [["Y", "4c", 0, 0.0789, 0.25], ["Zr", "4c", 0, 0.7744, 0.25], ["Cu", "4c", 0, 0.4114, 0.25]], "relaxed_in": "r²SCAN", "starting_structure": "a calculated one from the Alexandria database"}, "values": {"filled_shells": {"Y 4d": {"electrons_per_atom": 2.2, "centre_eV": -1.88, "lower_mark_eV": -4.0, "upper_mark_eV": -0.3}, "Zr 4d": {"electrons_per_atom": 3.2, "centre_eV": -1.55, "lower_mark_eV": -3.5, "upper_mark_eV": -0.4}, "Cu 3d": {"electrons_per_atom": 9.7, "centre_eV": -3.39, "lower_mark_eV": -3.7, "upper_mark_eV": -2.8}}, "states_at_the_fermi_level_per_eV_per_atom": 0.68, "mean_states_per_eV_per_atom_in_ranges_from_the_fermi_level": {"−1.5 to 0 eV": 0.82, "−0.3 to 0 eV": 0.65, "0 to 0.3 eV": 0.8, "0 to 1.5 eV": 1.04}, "shares_at_the_fermi_level_percent": {"Y 4d": 39, "Zr 4d": 39, "Cu 3d": 5, "the rest": 17}, "states_at_the_fermi_level_per_eV_per_atom_of_its_element": {"Y 4d": 0.8, "Zr 4d": 0.79, "Cu 3d": 0.11}}, "ground_state": {"method": "r²SCAN", "program": "our DFT code", "energy_above_hull_meV_per_atom": 52, "magnetic_order": "none"}, "notes_on_the_results": {"notes": ["Within 1.5 eV of the Fermi level the density of states, per eV and atom and averaged over about 0.1 eV, is highest (1.56) at +0.70 eV. It stays above half of that from +0.12 to +0.88 eV. Within 1.5 eV of the Fermi level it is lowest (0.53) at +1.00 eV."]}, "run_times": {"this_property": ["Our DFT code, r²SCAN single point with density of states (6 atoms, 847 k-points, 5,200-point k-mesh for the density of states): 29 s on 16 vCPUs (AMD EPYC)."]}}